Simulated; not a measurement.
{"formula": "TaNi2Pt8", "space_group": "C2/m", "property": "electric field gradients and quadrupole couplings", "method": {"name": "r²SCAN", "program": "our DFT code", "known_error": "These runs use our DFT code's usual PAW data, as the ground state did."}, "notes": ["The gradients are for atoms at rest. Vzz is the tensor's principal value of largest size. A coupling is the size of eQVzz/h, for the isotope's tabulated quadrupole moment Q (Stone, IAEA, INDC(NDS)-0833, 2021). A site's number counts its element's sites in the structure's order.", "Spin–orbit coupling is left out, which can move the gradients at and beside Ta and Pt. In our tests it moved some heavy elements' by next to nothing, and Bi's in Bi₂Se₃ by over half.", "The gradients are those of the magnetic state, whose order, uneven filling of the orbitals or slight distortion can give a site a gradient or an asymmetry that the structure's symmetry forbids. Where it makes a site's atoms differ, the largest is given. An NQR line leaves out the hyperfine field of that order, which would split it.", "The remaining notes are on the crystal's structure and ground state.", "r²SCAN can give a metal moments that are too large, or that the real one lacks, and can choose the wrong order."], "caution": "Some of these results are doubtful; see the notes after them.", "values": {"sites": {"Ta": {"Vzz_1e21_V_per_m2": -4.55, "asymmetry": 0.73, "isotope": "181Ta", "quadrupole_coupling_size_MHz": 348, "highest_NQR_line_MHz": 70.5}, "Ni": {"Vzz_1e21_V_per_m2": -4.07, "asymmetry": 0.6, "isotope": "61Ni", "quadrupole_coupling_size_MHz": 15.9, "highest_NQR_line_MHz": 8.42}, "Pt1": {"Vzz_1e21_V_per_m2": 5.51, "asymmetry": 0.27, "Vzz_axis": "at 48° to its shortest bond (to Ni)"}, "Pt2": {"Vzz_1e21_V_per_m2": 3.01, "asymmetry": 0.23, "Vzz_axis": "at 53° to its shortest bond (to Ni)"}, "Pt3": {"Vzz_1e21_V_per_m2": -9.1, "asymmetry": 0.57, "Vzz_axis": "at 41° to its shortest bond (to Ni)"}, "Pt4": {"Vzz_1e21_V_per_m2": -4.28, "asymmetry": 0.33, "Vzz_axis": "at 51° to its shortest bond (to Ni)"}}}, "structure": {"cell": {"a": 13.942, "b": 3.924, "c": 6.186, "beta": 106.5}, "sites": [["Ta", "2a", 0, 0, 0], ["Ni", "4i", 0.2773, 0, 0.3663], ["Pt", "4i", 0.0996, 0, 0.4502], ["Pt", "4i", 0.1826, 0, 0.9192], ["Pt", "4i", 0.3625, 0, 0.8129], ["Pt", "4i", 0.4528, 0, 0.2745]], "relaxed_in": "r²SCAN", "starting_structure": "a calculated one from the Alexandria database"}, "ground_state": {"method": "r²SCAN", "program": "our DFT code", "energy_above_hull_meV_per_atom": 48, "magnetic_order": "ferromagnetic", "kind_of_order_is_decided_in_this_method": false}, "notes_on_the_results": {"notes": ["By Löwdin's projections in our DFT code, Pt1's d orbitals hold 9.01 electrons, and dxy + dx²−y² − (dxz + dyz)/2 − dz² is 0.00, with z along the axis of Vzz; Pt3's d orbitals hold 8.96 electrons, and dxy + dx²−y² − (dxz + dyz)/2 − dz² is 0.00, with z along the axis of Vzz; Pt4's d orbitals hold 8.96 electrons, and dxy + dx²−y² − (dxz + dyz)/2 − dz² is −0.01, with z along the axis of Vzz. These counts move charge from anions to cations, so they compare only between sites with like neighbours, and to about 0.03 electron. A positive imbalance makes Vzz more positive, but uneven p orbitals, which aren't counted, often outweigh it.", "The gradient at Pt1, Pt2, Pt3 and Pt4 is what is left of large parts that cancel.", "The gradient at Ni is less sure than the known error says. In our repeats of gradients over 0.3 × 10²¹ V/m² that passed our other checks, our DFT code's and VASP's sizes differed by over a quarter at 17 of 48 sites of Ni, against 4% of the sites of most other elements.", "At Ta and Ni, a coarser mesh of k-points may change the gradient by up to a quarter, or by 0.04 × 10²¹ V/m² where it is small.", "We haven't compared a gradient at Pt1, Pt2, Pt3 and Pt4 with measurement, so the known error doesn't cover it.", "The remaining notes are on the crystal's structure and ground state.", "The magnetic order is undecided, since the lowest states are too close to rank with confidence."]}, "run_times": {"this_property": ["Our DFT code, r²SCAN single point with electric field gradients (11 atoms, 1,280 k-points, spin-polarised): 4.6 min on 16 vCPUs (Intel Xeon).", "Our DFT code, r²SCAN single point with electric field gradients on a coarser k-mesh as a check (11 atoms, 600 k-points, spin-polarised): 2.4 min on 16 vCPUs (Intel Xeon).", "Our DFT code, r²SCAN single point (11 atoms, 640 k-points, spin-polarised): 2.3 min on 16 vCPUs (Intel Xeon).", "Together these used 2.5 vCPU-hours."]}}